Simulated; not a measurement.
{"material": "amorphous Ti₅₇Nb₄₃ oxide", "nominal_atomic_percent": {"Nb": 13.37, "O": 68.9, "Ti": 17.73}, "how_its_cells_were_made": "The learned potential PET-MAD-S 1.6 cooled 6 melts of about 102 atoms (starting temperature 3200 to 3800 K) at 71 to 84 K/ps, with its pressure corrected to DFT's, to 45% of their starting temperature, and then to 300 K in a few ps. VASP, in r²SCAN+rVV10 without spin, then relaxed each glass's atoms and volume at 0 K. Springs kept the hot anions from pairing. So fast a quench leaves more disorder than a real glass has, and the composition may really crystallise or unmix.", "cell": "Number 5 of 6. One cell's values scatter about the glass's.", "atoms_in_the_cell": {"Nb": 14, "O": 71, "Ti": 18}, "structure": {"method": "A learned potential's quench, last relaxed in r²SCAN+rVV10 by our DFT code.", "cubic_cell_side_angstrom": 11.133, "positions_angstrom": {"Nb": [[3.16, 2.58, 1.11], [2.74, 10.1, 11.0], [5.05, 9.72, 3.92], [10.98, 10.63, 5.86], [6.2, 1.81, 11.12], [5.05, 4.34, 9.34], [0.19, 3.82, 2.69], [10.82, 9.65, 8.91], [4.82, 5.95, 2.2], [0.45, 3.75, 10.07], [0.26, 6.65, 4.87], [0.48, 3.29, 6.36], [8.22, 4.24, 8.65], [7.94, 3.29, 5.76]], "O": [[3.32, 10.65, 6.83], [7.86, 0.33, 2.97], [0.3, 10.7, 2.39], [4.86, 8.56, 5.31], [5.59, 0.23, 4.58], [3.9, 3.87, 8.09], [5.73, 8.15, 9.57], [3.31, 6.85, 1.17], [8.3, 4.81, 4.71], [8.77, 9.66, 1.28], [2.1, 6.71, 5.28], [6.5, 11.02, 0.33], [7.2, 2.9, 1.28], [0.05, 3.1, 4.4], [10.97, 3.22, 0.78], [4.54, 5.38, 6.13], [0.89, 9.47, 7.32], [1.87, 9.04, 1.12], [10.54, 8.06, 5.47], [7.54, 9.9, 5.51], [9.55, 1.1, 1.24], [1.37, 5.27, 2.22], [1.06, 7.84, 3.23], [4.59, 3.33, 4.32], [3.89, 10.44, 9.19], [4.54, 9.44, 0.23], [9.81, 10.84, 4.44], [4.33, 6.68, 3.73], [1.32, 10.15, 4.82], [0.1, 5.14, 6.1], [9.35, 3.63, 7.17], [0.26, 5.51, 10.12], [8.94, 5.9, 9.08], [4.84, 1.94, 6.7], [1.44, 10.25, 9.59], [5.0, 1.8, 1.75], [8.26, 7.07, 2.64], [6.02, 10.32, 7.67], [2.27, 3.33, 5.98], [6.84, 3.4, 9.76], [10.11, 10.97, 10.04], [1.83, 2.66, 2.37], [2.16, 3.39, 10.84], [9.01, 5.14, 0.79], [0.7, 3.22, 8.28], [4.14, 4.18, 1.88], [7.73, 7.93, 7.56], [6.33, 9.09, 2.71], [8.33, 1.44, 6.02], [2.86, 0.73, 0.51], [7.01, 2.5, 4.2], [5.88, 7.07, 1.05], [4.29, 5.74, 10.2], [6.49, 4.92, 2.76], [8.12, 7.53, 10.91], [3.43, 10.01, 3.07], [10.93, 7.22, 0.89], [9.53, 3.42, 9.89], [10.37, 8.07, 9.54], [4.65, 2.99, 10.72], [2.86, 8.2, 9.87], [9.62, 10.17, 7.38], [8.09, 1.54, 10.54], [10.4, 5.59, 3.46], [0.19, 1.24, 6.36], [6.83, 3.8, 7.12], [3.39, 7.86, 7.32], [5.6, 0.95, 9.42], [7.69, 9.95, 9.49], [6.53, 5.63, 8.79], [9.34, 3.47, 2.57]], "Ti": [[9.57, 10.91, 2.47], [4.1, 3.56, 6.09], [7.45, 8.15, 1.56], [8.52, 10.91, 10.9], [2.7, 9.35, 7.98], [5.77, 10.18, 9.88], [5.76, 3.12, 2.96], [8.55, 5.22, 2.92], [7.73, 9.69, 7.25], [1.58, 9.68, 3.08], [3.83, 6.98, 5.73], [9.02, 2.87, 0.66], [4.67, 0.43, 7.64], [4.26, 7.55, 10.73], [7.32, 7.25, 9.18], [9.75, 6.47, 10.89], [1.42, 7.03, 1.62], [7.47, 0.47, 4.67]]}}, "density": {"method": "The volume that VASP's r²SCAN+rVV10 gave after the learned potential's quench.", "known_error": "It was 4% from the measured density (root mean square) in 45 oxide glasses and dense films.", "g_per_cm3": 3.97}, "thermal_conductivity": {"method": "Calculated by the harmonic theory of Allen and Feldman, in r²SCAN+rVV10 without spin, by our plane-wave PAW DFT code. That relaxed the cell's atoms again at its volume, to 0.003 eV/Å, and found its force constants by perturbation theory, at 500 eV and Γ. They were interpolated to 4×4×4 wavevectors, with the long-ranged forces of the Born charges. A mode's diffusivity sums its couplings to the others by the heat flux, and we gave that sum's delta function a Gaussian's standard deviation of 1.1 meV, which is four spacings of the lower half of the modes. The modes have Bose–Einstein statistics, and the structure is frozen at every temperature. Anharmonicity, the long free paths of sound waves, any electrons' heat and a film's interfaces are left out.", "known_error": "It usually reads low, and it failed its check on films. For about 55 bulk oxide glasses at room temperature, it gave a median 0.8 of the measured value, and 0.65 to 1.1 for eight in ten. About a quarter of those were measured as diffusivities, which we multiplied by our own heat capacities. For 19 oxide and nitride films the median was 0.8 too, but that range was 0.5 to 1.6, and it predicted the changes between one laboratory's films no better than assuming none. In–Zn and In–Ga–Zn oxides read 0.45 to 0.75, and no oxide of Hf or Zr could be checked. Other temperatures are nearly unchecked, and the cold values can be much lower still, as Si₃N₄'s was at 100 K.", "cautions": ["Some of these results are doubtful; see the notes after them."], "at_300_k_w_per_m_k": 0.931, "along_x_y_and_z_at_300_k_w_per_m_k": [0.914, 0.926, 0.954], "by_temperature_w_per_m_k": {"100 K": 0.471, "150 K": 0.651, "200 K": 0.777, "250 K": 0.867, "300 K": 0.931, "400 K": 1.01, "500 K": 1.06, "600 K": 1.09}, "notes_on_the_results": {"cautions": ["In this cell, some interpolated modes away from Γ are imaginary, and are left out."]}}, "dielectric_response": {"method": "Perturbation theory in r²SCAN+rVV10 by our DFT code, on a shifted 2×2×2 mesh, with the ions' part from the harmonic modes at Γ. One soft mode can dominate that part in a cell.", "known_error": "These weren't themselves checked against measurements. In 356 oxide cells both constants were a median 2% above those of a method in VASP, whose static constant erred by about 25% against measured oxides. That one was 1.6 to 1.8 times too high for five of nine films with much La or Zr, and only 0.4 to 0.6 of the four highest measured constants, those of Nb₂O₅, SrTa₂O₆, LaLuO₃ and a bismuth borate.", "electronic_dielectric_constant": 4.85, "static_dielectric_constant": 22.3, "mean_born_charges_e": {"Nb": 6.17, "O": -2.57, "Ti": 5.34}}, "run_times": ["r²SCAN+rVV10 relaxation, perturbation theory with a field and Allen–Feldman sums in our DFT code (103 atoms): 669 s on 16 vCPUs (AMD EPYC)."]}